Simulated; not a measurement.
{"formula": "Ta", "space_group": "Im-3m", "property": "sound speeds, the Debye temperature, and rough estimates of the thermal conductivity", "method": {"name": "Christoffel's equation for sound, starting from the crystal as relaxed in revPBE", "program": "dft", "run_in": "revPBE", "by_quantity": ["Debye temperature, longitudinal speed of sound, transverse speed of sound: revPBE, from the elastic constants"], "in_general": "The elastic constants, from strained cells in the ground state's own method, give the speeds and the Debye temperature. Cahill's model gives the conductivity of a glass, and Slack's formula a rough one for the crystal, with no scattering calculated and the anharmonicity guessed from Poisson's ratio. In our test on 51 measured crystals, with r²SCAN's elastic constants, Slack's was typically off by a factor of 2.6, either way. The ground state's own program gives the stresses. Our own scripts fit the elastic constants to them, and apply the published formulas."}, "structure": {"cell": {"a": 3.333}, "sites": [["Ta", "2a", 0, 0, 0]], "relaxed_in": "revPBE", "starting_structure": "a measured one from the Crystallography Open Database"}, "values": {"longitudinal_sound_speed_of_a_polycrystal_in_km/s": 4.12, "shear_sound_speed_of_a_polycrystal_in_km/s": 1.98, "Debye_mean_of_the_sound_speeds_in_km/s": 2.22, "highest_sound_speed_in_any_direction_in_km/s": 4.24, "lowest_sound_speed_in_any_direction_in_km/s": 1.75, "acoustic_impedance_of_a_polycrystal_in_MRayl": 66.9, "Debye_temperature_from_the_elastic_constants_in_K": 250, "least_lattice_thermal_conductivity_at_300_K_by_Cahill's_model_in_W/(m_K)": 0.61, "lattice_thermal_conductivity_at_300_K_by_Slack's_formula_in_W/(m_K)": null}, "notes_on_the_results": {"notes": ["Sound, from the elastic constants by the DFT code's revPBE: in a polycrystal 4.12 km/s lengthwise and 1.98 in shear, from a bulk modulus of 191 GPa, a shear modulus of 63.6 GPa and a density of 16.23 g/cm³. Its acoustic impedance is 66.9 MRayl.", "The three waves' speeds in km/s are 3.98, 2.15 and 2.15 along a. Over all directions they range from 1.75 to 4.24.", "Debye temperature: 250 K, from a mean speed of 2.22 km/s, which is over the single crystal's directions and weights the slowest waves most.", "Cahill's model gives 0.61 W/(m K) at 300 K for the conductivity that its lattice would have as a glass, which is roughly the least that it could have.", "In revPBE it is a metal, whose electrons carry and scatter heat, so Slack's estimate is left out."]}, "run_times": {"this_calculation": ["revPBE relaxation in a fixed cell for the elastic constants, 2 runs (1 atom, 28×28×28 k-mesh, 1 step): 6 to 8 s each on 4 vCPUs (AMD EPYC)."]}}